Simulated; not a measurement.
{"formula": "Pt3Bi2", "space_group": "Ibam", "property": "optical response and colour of a metal", "method": {"name": "r²SCAN", "program": "dft", "known_error": "In our tests on 21 metals, its reflectance near 633 nm missed the measured one by 4 percentage points in the median, but by 19 to 28 in copper, TiN and AuAl₂, and in an earlier test by 38 in VN."}, "notes": ["The spectrum is that of independent particles, without local fields or spin–orbit coupling. The free electrons' damping isn't calculated, but taken as 0.1 eV. The transitions between bands are smeared by 0.1 eV, and their lifetimes, which would smooth peaks and dips, are left out.", "A reflectance is a flat surface's at normal incidence, and the colour is that of its mirror reflection in daylight. They and ε are means over polarisations. The film is free-standing and has that mean ε, and the sunlight is AM1.5G. The sphere is far smaller than the wavelength, and a value for a range is a mean over photon energy.", "The lowest plasmon is taken as the first energy at which ε₁ rises through zero with an ε₂ under 2, or under 5 if that zero is sharp. The strongest peak of energy loss can lie far higher. Over 8 eV ε₁ often grazes zero, so the plasmon can be many eV wide, and another zero could have counted. Its energy hasn't been tested against measurement."], "values": {"unscreened_plasma_energy_of_free_electrons_eV": 3.88, "least_unscreened_plasma_energy_over_polarisations_eV": 3.44, "polarisation_of_plasmon_and_onset": "along b", "lowest_plasmon_eV": 13.72, "interband_onset_eV": null, "reflectance_percent": {"450 nm": 52, "550 nm": 54, "633 nm": 58, "650 nm": 58}, "permittivity_at_633_nm": {"ε1": -4.0, "ε2": 19}, "interband_ε2": {"0.5 eV": 102, "0.75 eV": 66, "1 eV": 48, "1.25 eV": 36, "1.5 eV": 27, "2 eV": 18, "3 eV": 16, "5 eV": 8.9}, "plasmonic_quality_−ε1/ε2_at_633_nm": 0.22, "colour_CIELAB": {"L*": 79, "a*": 2, "b*": 2, "C*": 3}, "sunlight_absorbed_by_an_opaque_piece_percent": 38, "daylight_through_a_10_nm_film_percent": 25, "width_of_hyperbolic_range_eV": 0.0, "absorption_of_a_small_sphere_in_water_um2_per_um3": {"400 to 700 nm": 15, "700 to 1350 nm": 4.6}, "mean_interband_ε2_from_800_to_2500_nm": 52}, "structure": {"cell": {"a": 6.578, "b": 11.566, "c": 5.474}, "sites": [["Pt", "4a", 0, 0, 0.25], ["Pt", "8j", 0.1383, 0.4004, 0], ["Bi", "8j", 0.2414, 0.1583, 0]], "relaxed_in": "r²SCAN", "starting_structure": "a calculated one from the Alexandria database"}, "ground_state": {"method": "r²SCAN", "program": "dft", "energy_above_hull_meV_per_atom": 85, "magnetic_order": "none"}, "notes_on_the_results": {"notes": ["The free electrons' plasma energy is 3.88 eV (3.5 along a, 4.6 along b and 3.4 along c). The plasmon is given for light polarised along b, where the crystal conducts best. With the transitions between bands, the lowest plasmon lies at 13.72 eV, where that polarisation's ε₁ rises through zero and ε₂, with the free electrons' part, is 1.6.", "For light polarised along b, the ε₂ of the transitions between bands is already over 1 at 0.3 eV, the lowest energy that is looked at, so no onset is given. A clear window, in which it stays under 1 just above the plasmon, is looked for only where the plasmon lies under 5 eV.", "At 633 nm, by axis, ε is −0.93 + 17i along a, −12 + 19i along b and 1.2 + 20i along c. Depending on the polarisation, it reflects 52% along a, 68% along b and 52% along c, a contrast of 16 points.", "The absorption of a small sphere of it in water has no strong, clear peak between 0.5 and 5 eV, but rises to 59 μm² per μm³ by 5 eV. The sphere's plasmon needs ε₁ near −3.5 and a small ε₂.", "From 1.70 eV to 2.93 eV, ε₁ is negative for one polarisation and positive for another. But to count as hyperbolic it has to be larger in size than ε₂ in both, and no such range is 0.05 eV wide. Within that stretch it comes nearest at 2.36 eV, where ε is 2.6 + 17i along a, −6.7 + 14i along b and 3.8 + 19i along c."]}, "run_times": {"this_property": ["r²SCAN single point with independent-particle optics (10 atoms, 300 k-points, 150-point k-mesh for the optics, 175 bands, k·p interpolation between the k-points): 2.4 min on 4 vCPUs (Intel Xeon)."]}}